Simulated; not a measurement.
{"material": "amorphous Ta₀.₉Sr₀.₁O₂.₃₅ on Si", "family": "amorphous insulators on silicon, germanium and other cubic channels", "design": {"channel": "Si", "host": "Ta", "guest": "Sr", "share": 0.1, "nitrogen": 0}, "what": "one periodic stack of amorphous Ta₀.₉Sr₀.₁O₂.₃₅ and Si(001), with two interfaces", "formula": "Sr3Ta28O89Si88", "method": "A stack is periodic, with two abrupt interfaces on Si(001), and has no native oxide, interlayer, hydrogen or fixed charge. The insulator has just enough extra anions to take the electrons of the faces' cut bonds. The insulator was melted and quenched between the faces by the learned potential PET-MAD, with every mass set to 25 u, under restraints that keep the channel whole, its back bonds free of anions, the anions apart and the film unpolarised. Then r²SCAN relaxed it for up to about eight steps at one k-point, with the channel's inner planes held, and lined up the two sides by the potentials at their atoms. The insulator's edges are medians over 6 cells of the glass alone, which PET-MAD quenched and r²SCAN relaxed. They are from PBE0 with 1/ε∞ of exact exchange, in one snapshot of PET-MAD's zero-point and 300 K vibrations. The channel's edges are HSE06's at r²SCAN's lattice, with the valence edge raised as spin–orbit coupling raises r²SCAN's. The code is our DFT code, but for the channel's lattice and spin–orbit shift and the glass's ε∞, which are VASP's.", "check_against_measurements": {"summary": "This method failed its check, against internal photoemission from one group on 12 channels and photoemission from seven groups on silicon. Between channels, a change in the insulator's conduction edge over the channel's valence edge was 0.68 eV off (root mean square), where 0.5 was allowed and predicting no change gives 0.70. A change of insulator was 0.69 eV off for electrons, against 0.64, and 0.87 for holes, against 0.92. Without silica, both were about twice as far off as predicting no change. Against internal photoemission, the conduction edges of insulators other than silica lay 0.5 eV too low on silicon, on average, and 0.5 eV too high on germanium. Barriers for holes were 0.7 eV too high on average, and Al₂O₃'s and HfO₂'s on silicon 0.9 to 2.3 eV too high. Nine of the alloy channels weren't compared, SiGe among them. The channel's gap, which the barrier for electrons subtracts, is unchecked, as are the density, the permittivity and the bonds.", "properties": {}}, "caveats": ["The potential feels no long-range field, and it sets where the ions near the interface end up, and so the interface's dipole. Melting eight pairs again in r²SCAN moved their mean barriers by up to 0.7 eV, and the standard errors leave that out.", "A stack has a gap if r²SCAN gives it over 0.3 eV at its one k-point. The others are averaged in, and the mean is unsound if they are the majority.", "By our own rule, a cell is partly crystallised if its cations' strongest Bragg peak is over half a perfect crystal's. Glassy ones have 0.15 to 0.4 of it, and some lie between.", "The hybrid's gaps of these glasses can miss those of real films by about 2 eV either way. Silica's is 9.9 eV against a measured 8.9 (Afanas'ev and Stesmans, 2000)."], "against_photoemission": "This very pair wasn't compared. In the check's Ta₂O₅ on Si, the barrier for holes is 0.53 eV above one group's measured value. This design may miss by another amount.", "this_stack": {"electron_barrier_ev": 0.979, "hole_barrier_ev": 3.637, "r2scan_gap_at_one_k_point_ev": 1.074}, "mean_of_all_stacks": {"electron_barrier_ev": 0.849, "hole_barrier_ev": 3.768, "percent_with_a_gap": 90.0}, "partly_crystallised": false, "strongest_bragg_peak_of_the_cations": 0.276, "mean_atom_of_the_channel_faces": {"bonds_to_insulator_anions": 2.0, "bonds_to_insulator_cations": 0.0, "bonds_along_the_face": 0.0, "share_with_under_four_bonds": 0.0}, "largest_force_left_ev_angstrom": 0.232, "quench_ps": 13.8, "structure_from_learned_potential": {"lattice_angstrom": [[10.88, 0.0, 0.0], [0.0, 10.88, 0.0], [0.0, 0.0, 31.285]], "sites_fractional": [["Si", 0.0325, 0.0218, 0.4362], ["Si", 0.2265, 0.2402, 0.4287], ["Si", 0.9731, 0.4778, 0.4389], ["Si", 0.2626, 0.7736, 0.4343], ["Si", 0.481, 0.9658, 0.4336], ["Si", 0.7634, 0.27, 0.4387], ["Si", 0.5173, 0.5189, 0.4399], ["Si", 0.7201, 0.7314, 0.4312], ["Si", 0.1118, 0.3784, 0.3895], ["Si", 0.3767, 0.1222, 0.3932], ["Si", 0.1274, 0.8803, 0.3899], ["Si", 0.3705, 0.6214, 0.3948], ["Si", 0.6211, 0.3749, 0.3948], ["Si", 0.8741, 0.1236, 0.3947], ["Si", 0.6167, 0.868, 0.3864], ["Si", 0.8738, 0.624, 0.394], ["Si", 0.9926, 0.2468, 0.3475], ["Si", 0.2534, 0.0022, 0.3471], ["Si", 0.9991, 0.7495, 0.3494], ["Si", 0.2475, 0.4998, 0.3491], ["Si", 0.5004, 0.249, 0.3497], ["Si", 0.7495, 0.0003, 0.349], ["Si", 0.4917, 0.7412, 0.3465], ["Si", 0.7483, 0.499, 0.3494], ["Si", 0.125, 0.125, 0.3043], ["Si", 0.375, 0.375, 0.3043], ["Si", 0.125, 0.625, 0.3043], ["Si", 0.375, 0.875, 0.3043], ["Si", 0.625, 0.125, 0.3043], ["Si", 0.875, 0.375, 0.3043], ["Si", 0.625, 0.625, 0.3043], ["Si", 0.875, 0.875, 0.3043], ["Si", 0.0, 0.0, 0.2608], ["Si", 0.25, 0.25, 0.2608], ["Si", 0.0, 0.5, 0.2608], ["Si", 0.25, 0.75, 0.2608], ["Si", 0.5, 0.0, 0.2608], ["Si", 0.75, 0.25, 0.2608], ["Si", 0.5, 0.5, 0.2608], ["Si", 0.75, 0.75, 0.2608], ["Si", 0.125, 0.375, 0.2173], ["Si", 0.375, 0.125, 0.2173], ["Si", 0.125, 0.875, 0.2173], ["Si", 0.375, 0.625, 0.2173], ["Si", 0.625, 0.375, 0.2173], ["Si", 0.875, 0.125, 0.2173], ["Si", 0.625, 0.875, 0.2173], ["Si", 0.875, 0.625, 0.2173], ["Si", 0.0, 0.25, 0.1739], ["Si", 0.25, 0.0, 0.1739], ["Si", 0.0, 0.75, 0.1739], ["Si", 0.25, 0.5, 0.1739], ["Si", 0.5, 0.25, 0.1739], ["Si", 0.75, 0.0, 0.1739], ["Si", 0.5, 0.75, 0.1739], ["Si", 0.75, 0.5, 0.1739], ["Si", 0.125, 0.125, 0.1304], ["Si", 0.375, 0.375, 0.1304], ["Si", 0.125, 0.625, 0.1304], ["Si", 0.375, 0.875, 0.1304], ["Si", 0.625, 0.125, 0.1304], ["Si", 0.875, 0.375, 0.1304], ["Si", 0.625, 0.625, 0.1304], ["Si", 0.875, 0.875, 0.1304], ["Si", 0.0013, 0.9996, 0.0862], ["Si", 0.2504, 0.2486, 0.0849], ["Si", 0.0034, 0.4961, 0.0846], ["Si", 0.2505, 0.7493, 0.0891], ["Si", 0.5039, 0.997, 0.0879], ["Si", 0.7516, 0.2489, 0.0875], ["Si", 0.5017, 0.498, 0.0868], ["Si", 0.752, 0.7484, 0.0858], ["Si", 0.1268, 0.367, 0.0376], ["Si", 0.3833, 0.1224, 0.0445], ["Si", 0.1303, 0.873, 0.0451], ["Si", 0.3747, 0.626, 0.0462], ["Si", 0.6278, 0.3735, 0.0438], ["Si", 0.876, 0.1246, 0.0431], ["Si", 0.6242, 0.8711, 0.0428], ["Si", 0.8775, 0.6258, 0.0416], ["Si", 0.9682, 0.2666, 0.9954], ["Si", 0.2781, 0.9761, 0.0039], ["Si", 0.031, 0.7291, 0.0013], ["Si", 0.2383, 0.5227, 0.0012], ["Si", 0.5283, 0.2253, 0.001], ["Si", 0.7316, 0.0171, 0.0018], ["Si", 0.4761, 0.7649, 0.0011], ["Si", 0.7668, 0.4818, 0.0002], ["O", 0.7474, 0.8043, 0.4751], ["O", 0.923, 0.6789, 0.7959], ["O", 0.6516, 0.932, 0.8266], ["O", 0.5835, 0.3779, 0.7114], ["O", 0.871, 0.3791, 0.9882], ["O", 0.5216, 0.651, 0.7508], ["Ta", 0.4622, 0.596, 0.5499], ["O", 0.7893, 0.9587, 0.9575], ["O", 0.159, 0.2621, 0.7962], ["O", 0.9803, 0.2103, 0.9467], ["Ta", 0.7555, 0.9163, 0.9002], ["O", 0.242, 0.0766, 0.7031], ["Ta", 0.3203, 0.7236, 0.8549], ["O", 0.957, 0.8744, 0.7312], ["O", 0.1745, 0.7601, 0.7513], ["Ta", 0.3718, 0.3723, 0.9187], ["Ta", 0.9267, 0.2587, 0.8894], ["O", 0.5316, 0.7297, 0.5211], ["Ta", 0.058, 0.7869, 0.8968], ["Ta", 0.9744, 0.585, 0.6517], ["Ta", 0.2379, 0.7748, 0.6176], ["O", 0.2985, 0.5945, 0.8152], ["O", 0.0903, 0.1674, 0.8699], ["O", 0.1927, 0.722, 0.4765], ["O", 0.2177, 0.711, 0.9054], ["O", 0.8762, 0.3668, 0.4535], ["O", 0.2128, 0.312, 0.5494], ["O", 0.8245, 0.5343, 0.6196], ["O", 0.8092, 0.4132, 0.814], ["Ta", 0.7305, 0.6819, 0.6118], ["O", 0.4499, 0.2062, 0.5171], ["O", 0.5748, 0.2224, 0.8437], ["O", 0.2883, 0.33, 0.4643], ["O", 0.9815, 0.412, 0.8789], ["O", 0.1292, 0.7731, 0.8358], ["O", 0.0859, 0.984, 0.7943], ["Ta", 0.2134, 0.0954, 0.9049], ["Ta", 0.8473, 0.1078, 0.7006], ["Ta", 0.5203, 0.0628, 0.8476], ["O", 0.7224, 0.8031, 0.7463], ["O", 0.3766, 0.8717, 0.9868], ["O", 0.6234, 0.0299, 0.8967], ["Ta", 0.4895, 0.4742, 0.7435], ["O", 0.0019, 0.7904, 0.9551], ["O", 0.4907, 0.0532, 0.7869], ["O", 0.3664, 0.092, 0.8764], ["O", 0.3791, 0.8699, 0.834], ["O", 0.0435, 0.4282, 0.6508], ["Ta", 0.1363, 0.62, 0.5235], ["Ta", 0.0965, 0.3526, 0.5955], ["O", 0.7806, 0.2314, 0.6732], ["Ta", 0.8333, 0.8027, 0.7005], ["O", 0.2184, 0.0483, 0.9642], ["Ta", 0.3589, 0.3494, 0.5206], ["O", 0.4487, 0.4208, 0.568], ["O", 0.1259, 0.1417, 0.449], ["Ta", 0.4909, 0.7187, 0.6954], ["Ta", 0.9186, 0.5417, 0.8348], ["O", 0.8917, 0.1727, 0.835], ["O", 0.9533, 0.167, 0.7476], ["Ta", 0.6094, 0.133, 0.5309], ["O", 0.3694, 0.8725, 0.4484], ["O", 0.1447, 0.7498, 0.5635], ["Ta", 0.1619, 0.086, 0.6539], ["O", 0.6993, 0.761, 0.905], ["O", 0.2034, 0.9457, 0.6193], ["O", 0.8817, 0.7529, 0.6384], ["Ta", 0.6506, 0.8746, 0.5211], ["O", 0.0714, 0.492, 0.8086], ["O", 0.4776, 0.2837, 0.9566], ["O", 0.1494, 0.9408, 0.8942], ["O", 0.6277, 0.6188, 0.4446], ["O", 0.7059, 0.5311, 0.9565], ["O", 0.1223, 0.6802, 0.647], ["O", 0.9129, 0.9027, 0.8773], ["O", 0.9862, 0.9718, 0.4803], ["O", 0.997, 0.0809, 0.6665], ["O", 0.7547, 0.0157, 0.5278], ["Sr", 0.3069, 0.9498, 0.7603], ["O", 0.726, 0.5512, 0.8675], ["O", 0.0705, 0.5164, 0.571], ["O", 0.6314, 0.122, 0.9881], ["O", 0.7245, 0.0662, 0.7462], ["O", 0.2477, 0.2616, 0.9289], ["O", 0.1292, 0.6196, 0.9901], ["O", 0.7413, 0.7839, 0.5655], ["O", 0.3106, 0.384, 0.8598], ["O", 0.4988, 0.8795, 0.728], ["O", 0.5266, 0.6894, 0.9607], ["O", 0.3685, 0.6896, 0.5885], ["O", 0.2886, 0.5436, 0.5261], ["O", 0.5987, 0.5854, 0.5906], ["Ta", 0.6252, 0.9432, 0.7661], ["Ta", 0.2336, 0.4278, 0.808], ["O", 0.0264, 0.5365, 0.4835], ["O", 0.5365, 0.4399, 0.8945], ["O", 0.4815, 0.483, 0.4901], ["O", 0.5662, 0.9904, 0.4751], ["O", 0.6537, 0.2215, 0.5761], ["Ta", 0.031, 0.1475, 0.8001], ["Sr", 0.6358, 0.3627, 0.6346], ["Sr", 0.9255, 0.149, 0.5174], ["O", 0.9688, 0.2625, 0.5808], ["O", 0.9113, 0.6237, 0.7042], ["O", 0.56, 0.4406, 0.8002], ["O", 0.7857, 0.9529, 0.6758], ["O", 0.3509, 0.7858, 0.6658], ["O", 0.9585, 0.6495, 0.881], ["Ta", 0.0475, 0.8033, 0.7826], ["O", 0.1982, 0.2383, 0.6298], ["O", 0.3292, 0.4101, 0.7578], ["O", 0.4398, 0.558, 0.6853], ["O", 0.3121, 0.4922, 0.9556], ["Ta", 0.6592, 0.3877, 0.8461], ["O", 0.7098, 0.2199, 0.4842], ["Ta", 0.6078, 0.6077, 0.9123], ["O", 0.5434, 0.9809, 0.5548], ["O", 0.4673, 0.666, 0.8797], ["O", 0.6473, 0.7291, 0.6642], ["O", 0.761, 0.2955, 0.8919]]}, "structure_after_r2scan": {"lattice_angstrom": [[10.88, 0.0, 0.0], [0.0, 10.88, 0.0], [0.0, 0.0, 31.285]], "sites_fractional": [["Si", 0.0328, 0.0244, 0.4356], ["Si", 0.2274, 0.2413, 0.4282], ["Si", 0.9778, 0.4791, 0.4384], ["Si", 0.266, 0.778, 0.4329], ["Si", 0.4839, 0.968, 0.4325], ["Si", 0.767, 0.274, 0.4374], ["Si", 0.5194, 0.5228, 0.4383], ["Si", 0.7221, 0.7331, 0.4297], ["Si", 0.1141, 0.3797, 0.3891], ["Si", 0.3792, 0.1247, 0.3934], ["Si", 0.1279, 0.8828, 0.3897], ["Si", 0.371, 0.6231, 0.3946], ["Si", 0.6228, 0.3773, 0.3943], ["Si", 0.875, 0.1256, 0.3948], ["Si", 0.6184, 0.8702, 0.3857], ["Si", 0.8773, 0.6255, 0.3942], ["Si", 0.9937, 0.2477, 0.3473], ["Si", 0.255, 0.0037, 0.347], ["Si", 0.0009, 0.7508, 0.349], ["Si", 0.2487, 0.501, 0.3485], ["Si", 0.5017, 0.2505, 0.3492], ["Si", 0.7514, 0.0021, 0.3485], ["Si", 0.4927, 0.7423, 0.3462], ["Si", 0.7505, 0.5009, 0.3491], ["Si", 0.125, 0.125, 0.3043], ["Si", 0.375, 0.375, 0.3043], ["Si", 0.125, 0.625, 0.3043], ["Si", 0.375, 0.875, 0.3043], ["Si", 0.625, 0.125, 0.3043], ["Si", 0.875, 0.375, 0.3043], ["Si", 0.625, 0.625, 0.3043], ["Si", 0.875, 0.875, 0.3043], ["Si", 0.0, 0.0, 0.2608], ["Si", 0.25, 0.25, 0.2608], ["Si", 0.0, 0.5, 0.2608], ["Si", 0.25, 0.75, 0.2608], ["Si", 0.5, 0.0, 0.2608], ["Si", 0.75, 0.25, 0.2608], ["Si", 0.5, 0.5, 0.2608], ["Si", 0.75, 0.75, 0.2608], ["Si", 0.125, 0.375, 0.2173], ["Si", 0.375, 0.125, 0.2173], ["Si", 0.125, 0.875, 0.2173], ["Si", 0.375, 0.625, 0.2173], ["Si", 0.625, 0.375, 0.2173], ["Si", 0.875, 0.125, 0.2173], ["Si", 0.625, 0.875, 0.2173], ["Si", 0.875, 0.625, 0.2173], ["Si", 0.0, 0.25, 0.1739], ["Si", 0.25, 0.0, 0.1739], ["Si", 0.0, 0.75, 0.1739], ["Si", 0.25, 0.5, 0.1739], ["Si", 0.5, 0.25, 0.1739], ["Si", 0.75, 0.0, 0.1739], ["Si", 0.5, 0.75, 0.1739], ["Si", 0.75, 0.5, 0.1739], ["Si", 0.125, 0.125, 0.1304], ["Si", 0.375, 0.375, 0.1304], ["Si", 0.125, 0.625, 0.1304], ["Si", 0.375, 0.875, 0.1304], ["Si", 0.625, 0.125, 0.1304], ["Si", 0.875, 0.375, 0.1304], ["Si", 0.625, 0.625, 0.1304], ["Si", 0.875, 0.875, 0.1304], ["Si", 0.9984, 0.0016, 0.0861], ["Si", 0.2491, 0.2504, 0.0854], ["Si", 0.0028, 0.4959, 0.085], ["Si", 0.248, 0.7512, 0.0899], ["Si", 0.5069, 0.9968, 0.0878], ["Si", 0.7501, 0.249, 0.0863], ["Si", 0.5014, 0.4989, 0.0868], ["Si", 0.7508, 0.7491, 0.0851], ["Si", 0.1267, 0.3702, 0.0372], ["Si", 0.3833, 0.1243, 0.0465], ["Si", 0.1272, 0.8743, 0.0457], ["Si", 0.3731, 0.6294, 0.0475], ["Si", 0.6256, 0.3752, 0.0422], ["Si", 0.8721, 0.1227, 0.0405], ["Si", 0.6284, 0.8759, 0.0404], ["Si", 0.8749, 0.6216, 0.0417], ["Si", 0.9693, 0.2674, 0.9961], ["Si", 0.2781, 0.9788, 0.0071], ["Si", 0.0253, 0.7299, 0.0033], ["Si", 0.235, 0.5317, 0.002], ["Si", 0.5204, 0.2281, 0.0009], ["Si", 0.7268, 0.0239, 0.9953], ["Si", 0.4722, 0.7713, 0.0037], ["Si", 0.7682, 0.4783, 0.9983], ["O", 0.7509, 0.807, 0.4738], ["O", 0.9096, 0.6925, 0.8005], ["O", 0.6782, 0.9313, 0.828], ["O", 0.5524, 0.389, 0.7053], ["O", 0.8688, 0.3736, 0.9814], ["O", 0.5516, 0.6436, 0.7494], ["Ta", 0.4659, 0.6037, 0.5509], ["O", 0.7734, 0.984, 0.9469], ["O", 0.1471, 0.2785, 0.7965], ["O", 0.9912, 0.2034, 0.947], ["Ta", 0.732, 0.9213, 0.8908], ["O", 0.2455, 0.0851, 0.7038], ["Ta", 0.3069, 0.7466, 0.8624], ["O", 0.9461, 0.8914, 0.7365], ["O", 0.1576, 0.7766, 0.758], ["Ta", 0.3568, 0.3779, 0.921], ["Ta", 0.9042, 0.267, 0.8934], ["O", 0.5404, 0.7333, 0.5217], ["Ta", 0.036, 0.8049, 0.9008], ["Ta", 0.9798, 0.6028, 0.6536], ["Ta", 0.244, 0.7899, 0.6177], ["O", 0.2781, 0.6137, 0.8244], ["O", 0.0725, 0.2007, 0.8698], ["O", 0.1958, 0.7291, 0.4758], ["O", 0.2057, 0.7444, 0.9114], ["O", 0.88, 0.369, 0.4536], ["O", 0.2217, 0.3247, 0.5521], ["O", 0.8326, 0.5502, 0.6202], ["O", 0.7929, 0.4165, 0.8173], ["Ta", 0.7334, 0.6938, 0.6127], ["O", 0.4533, 0.2135, 0.5168], ["O", 0.5355, 0.2338, 0.8526], ["O", 0.2866, 0.3305, 0.465], ["O", 0.9515, 0.4224, 0.8837], ["O", 0.1192, 0.7997, 0.8416], ["O", 0.0725, 0.005, 0.7982], ["Ta", 0.1675, 0.1257, 0.9156], ["Ta", 0.8401, 0.1219, 0.7039], ["Ta", 0.4673, 0.0769, 0.8559], ["O", 0.7108, 0.8193, 0.7451], ["O", 0.3744, 0.8768, 0.9869], ["O", 0.5713, 0.0102, 0.8963], ["Ta", 0.4778, 0.4841, 0.7435], ["O", 0.9822, 0.7954, 0.9587], ["O", 0.4819, 0.056, 0.7945], ["O", 0.3177, 0.12, 0.8832], ["O", 0.3635, 0.9007, 0.8431], ["O", 0.0472, 0.4464, 0.6513], ["Ta", 0.1408, 0.6296, 0.5225], ["Ta", 0.1, 0.3658, 0.596], ["O", 0.773, 0.2441, 0.6759], ["Ta", 0.8308, 0.8165, 0.7024], ["O", 0.2187, 0.0618, 0.9694], ["Ta", 0.3634, 0.3575, 0.5192], ["O", 0.459, 0.4287, 0.5667], ["O", 0.127, 0.1438, 0.4486], ["Ta", 0.4929, 0.7344, 0.6993], ["Ta", 0.8974, 0.5522, 0.8388], ["O", 0.8723, 0.1766, 0.8401], ["O", 0.9327, 0.1843, 0.7529], ["Ta", 0.6121, 0.1372, 0.5296], ["O", 0.3735, 0.8745, 0.448], ["O", 0.1555, 0.7595, 0.5635], ["Ta", 0.1588, 0.098, 0.6562], ["O", 0.6907, 0.7675, 0.9056], ["O", 0.1972, 0.9587, 0.6206], ["O", 0.8824, 0.7686, 0.6407], ["Ta", 0.6582, 0.8795, 0.5196], ["O", 0.0523, 0.5012, 0.8137], ["O", 0.4615, 0.2827, 0.9565], ["O", 0.0978, 0.9727, 0.9042], ["O", 0.6296, 0.6223, 0.4444], ["O", 0.7053, 0.5353, 0.9556], ["O", 0.1292, 0.6986, 0.6484], ["O", 0.8948, 0.8962, 0.8727], ["O", 0.9889, 0.9748, 0.4802], ["O", 0.9951, 0.0998, 0.672], ["O", 0.7598, 0.0207, 0.5264], ["Sr", 0.2916, 0.9661, 0.7643], ["O", 0.7104, 0.5595, 0.8672], ["O", 0.0763, 0.5282, 0.5711], ["O", 0.6235, 0.129, 0.9856], ["O", 0.7054, 0.0756, 0.7465], ["O", 0.219, 0.2909, 0.9366], ["O", 0.1248, 0.6249, 0.9886], ["O", 0.7467, 0.7921, 0.5657], ["O", 0.2948, 0.3917, 0.8624], ["O", 0.4819, 0.8755, 0.7384], ["O", 0.5222, 0.6909, 0.9639], ["O", 0.3734, 0.6957, 0.5896], ["O", 0.2931, 0.5535, 0.5262], ["O", 0.6033, 0.5946, 0.5923], ["Ta", 0.6183, 0.9532, 0.7724], ["Ta", 0.2177, 0.4455, 0.8119], ["O", 0.0357, 0.5371, 0.4827], ["O", 0.5221, 0.4555, 0.8961], ["O", 0.482, 0.486, 0.4884], ["O", 0.5693, 0.9938, 0.4743], ["O", 0.6581, 0.2252, 0.5749], ["Ta", 0.0174, 0.1669, 0.805], ["Sr", 0.6362, 0.3708, 0.6309], ["Sr", 0.9311, 0.1551, 0.5159], ["O", 0.9738, 0.276, 0.5796], ["O", 0.9145, 0.641, 0.7061], ["O", 0.547, 0.4323, 0.7995], ["O", 0.7877, 0.9669, 0.6769], ["O", 0.3656, 0.8096, 0.6634], ["O", 0.9498, 0.6568, 0.8843], ["Ta", 0.0308, 0.821, 0.7891], ["O", 0.1957, 0.2494, 0.6321], ["O", 0.3117, 0.4386, 0.7617], ["O", 0.4049, 0.5889, 0.6944], ["O", 0.3133, 0.5069, 0.9566], ["Ta", 0.64, 0.3926, 0.8486], ["O", 0.7115, 0.2236, 0.483], ["Ta", 0.5977, 0.616, 0.9151], ["O", 0.548, 0.9858, 0.5535], ["O", 0.456, 0.6869, 0.8835], ["O", 0.6461, 0.7373, 0.6654], ["O", 0.7362, 0.2971, 0.8941]]}, "definitions": "The barrier for holes is the channel's valence edge less the insulator's, and that for electrons is the insulator's conduction edge less the channel's. By our own rule, the glass's valence edge passes over one filled level for every 20 anions, which in oxides usually puts it 0.2 to 0.7 eV under the highest, and with nitrogen can put it further. Its conduction edge passes over up to as many empty levels that are spread over fewer than ten atoms.", "run_times": ["r²SCAN and HSE06 on the channel's crystal in our DFT code (8 atoms): 26 s on 16 vCPUs (Intel Xeon).", "melt, quench and vibrations of the glass with PET-MAD, 6 runs (97 atoms): 2,061 to 2,220 s each on 4 vCPUs (AMD EPYC).", "r²SCAN relaxation of the glass in our DFT code, 6 runs (97 atoms): 237 to 556 s each on 16 vCPUs (AMD EPYC, Intel Xeon).", "levels of the glass in our DFT code, once with HSE06 and twice with dielectric-dependent PBE0, 6 runs (97 atoms): 220 to 418 s each on 16 vCPUs (AMD EPYC, Intel Xeon).", "melt and quench of the insulator on the channel with PET-MAD, 10 runs (208 atoms): 887 to 1,554 s each on 16 vCPUs (AMD EPYC).", "r²SCAN relaxation of the stack in our DFT code, 10 runs (208 atoms): 85 to 302 s each on 16 vCPUs (AMD EPYC)."]}